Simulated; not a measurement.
{"formula": "Sr2ZnPtO6", "space_group": "R-3", "property": "magnetic ground state among collinear orders", "method": {"name": "r²SCAN", "program": "dft", "known_error": "On oxides and halides that come out as metals without a U in our tests, it told rightly whether a magnet has a net moment or is an antiferromagnet in 25 of 44, and gave moments to 32 of 38 that have no magnetic order. Its competing phases and elements may have used any of our builds. Put on one zero, their energies agreed within 0.13 meV per atom in nine of ten, but about one magnetic run in fifty ended in another state."}, "notes": ["The moments are spins alone, and a site's is that within a sphere whose radius is about 0.4 of its atom's shortest bond.", "The values with spin–orbit coupling rest on a further run, with no atom moved and the spins started along c. All the others leave it out.", "Without a U, r²SCAN can turn an insulating oxide or halide with moments into a metal.", "The magnetic orders were compared without spin–orbit coupling, which is strong on Pt, and can change which is lowest.", "r²SCAN can give a metal moments that are too large, or that the real one lacks, and can choose the wrong order."], "caution": "Some of these results are doubtful; see the notes after them.", "structure": {"cell": {"a": 5.643, "c": 13.498}, "sites": [["Sr", "6c", 0, 0, 0.2498], ["Zn", "3a", 0, 0, 0], ["Pt", "3b", 0, 0, 0.5], ["O", "18f", 0.0101, 0.4522, 0.2488]], "relaxed_in": "r²SCAN", "starting_structure": "a calculated one from the Open Quantum Materials Database"}, "values": {"magnetic_order": "ferromagnetic", "kind_of_order_is_decided_in_this_method": true, "net_moment_μB_per_formula_unit": 2.0, "magnetisation_T": 0.19, "site_moments_μB": {"Pt": 0.59, "O": 0.19}, "spin_polarisation_at_fermi_level_percent": -98, "whole_band_gap_of_the_insulating_spin_eV": 2.14, "with_spin_orbit": {"sizes_of_spin_moments_μB": {"Pt": 0.45, "O": 0.14}, "net_spin_moment_μB_per_formula_unit": 1.53}, "without_it_on_the_same_k_points": {"sizes_of_spin_moments_μB": {"Pt": 0.59, "O": 0.19}, "net_spin_moment_μB_per_formula_unit": 2.0}, "list_of_orders": [{"order": "parallel spins", "energy_meV_per_magnetic_atom": 0}, {"order": "spins opposed in half of the Pt–Pt pairs at 5.56 Å", "energy_meV_per_magnetic_atom": 18.0}, {"order": "spins opposed in 1/3 of the Pt–Pt pairs at 5.56 Å", "energy_meV_per_magnetic_atom": 21}, {"order": "spins opposed in all of the Pt–Pt pairs at 5.56 Å", "energy_meV_per_magnetic_atom": 26}]}, "ground_state": {"method": "r²SCAN", "program": "dft", "energy_above_hull_meV_per_atom": 34}, "notes_on_the_results": {"notes": ["By their coarse meshes of k-points, the list's energies can be several meV off.", "The polarisation is averaged over about 0.1 eV, and is negative since it favours the minority spin.", "This is the lowest state found from eight collinear starts. The list's distances and energies, per Pt, are from rougher runs with fewer k-points, on the structure relaxed from parallel spins. With the two compared states relaxed and with the full k-points, the best other state (spins opposed in 1/3 of the pairs at 5.56 Å) lies 12.6 meV per Pt higher. The list leaves out further states, from +51 up.", "The best other state, which lay at +21 meV per Pt in the rougher runs, has relaxed into a structure that differs from the ground state's by a strain of up to 1.5% and shifts of up to 0.21 Å. A start with parallel spins that is relaxed from there reaches no clearly lower form.", "It is a half-metal, with its gap in the majority spin.", "By the formula's charges, its Pt has four 5d electrons, and in an octahedron spin–orbit coupling usually leaves such an ion with no moment (J = 0). So the real crystal may well have no moments on Pt, and no order of them. In our tests K₂OsBr₆ and Ba₂YIrO₆ kept their moments even with the coupling, though both are really non-magnetic (Warzanowski et al., doi:10.1103/PhysRevB.108.125120, 2023; and Hammerath et al., arXiv:1707.06027, 2017)."]}}